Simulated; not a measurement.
{"formula": "MnAu14Zn", "space_group": "Amm2", "property": "Bader charges", "method": {"name": "r²SCAN, with Bader's analysis of the density", "program": "our DFT code", "known_error": "In our tests on over 100 crystals, our DFT code's and VASP's mean charges of an element differed by 0.01 e in the median, and by about 0.3 e at most, in perchlorates, where our DFT code's match a calculation with all the electrons."}, "notes": ["Sites are numbered by element in the order of the structure's list, and are given only where an element's atoms differ by 0.05 e or more.", "A Bader charge is not an oxidation state: in a salt it's usually smaller, and in an alloy it also counts how the atoms share the space.", "Our own script averages the atoms' charges, and gives any maximum of the density on a bond between two like atoms of a non-metal or metalloid to those atoms.", "Electrons between the atoms, as in an electride, count as an atom's unless the density has a maximum there.", "The values leave out spin–orbit coupling.", "The remaining notes are on the crystal's structure and ground state.", "r²SCAN can give a metal moments that are too large, or that the real one lacks, and can choose the wrong order."], "values": {"mean_charges_e": {"Mn": 1.04, "Au": -0.12, "Zn": 0.6}, "charges_of_unlike_sites_e": {"Au1": -0.04, "Au2": -0.05, "Au3": -0.04, "Au4": -0.08, "Au5": -0.28, "Au6": -0.02, "Au7": -0.18}, "mean_basin_volumes_Å3": {"Mn": 11.3, "Au": 18.0, "Zn": 12.0}}, "structure": {"cell": {"a": 9.425, "b": 5.928, "c": 9.877}, "sites": [["Mn", "2a", 0, 0, 0], ["Au", "2b", 0.5, 0, 0.154], ["Au", "2b", 0.5, 0, 0.6545], ["Au", "4c", 0.247, 0, 0.3271], ["Au", "4c", 0.2479, 0, 0.8287], ["Au", "4d", 0, 0.2502, 0.2529], ["Au", "4e", 0.5, 0.2492, 0.4065], ["Au", "8f", 0.2376, 0.2487, 0.5744], ["Zn", "2a", 0, 0, 0.5]], "relaxed_in": "r²SCAN", "starting_structure": "a calculated one from the Alexandria database"}, "ground_state": {"method": "r²SCAN", "program": "our DFT code", "energy_above_hull_meV_per_atom": 35, "magnetic_order": "antiferromagnetic"}, "run_times": {"this_property": ["Our DFT code, r²SCAN single point with Bader charges (32 atoms, 280 k-points, spin-polarised): 20 min on 16 vCPUs (Intel Xeon)."]}}